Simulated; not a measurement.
{"formula": "Pt2As2O7", "space_group": "Fd-3m", "property": "band gap", "method": {"name": "HSE06, without phonons or spin–orbit coupling, but for the values that name the coupling", "program": "dft", "known_error": "We have no test on such crystals, and in our tests on nine compounds of Pd, Pt or Ir without moments, none an oxide, fluoride or chloride, HSE06 missed the measured gap by 0.3 eV on average, either way."}, "notes": ["The change that spin–orbit coupling makes to the gap is from HSE06 made self-consistent with it."], "values": {"band_gap_eV": 2.1, "gap_type": "indirect", "valence_top_at": "Γ", "conduction_bottom_at": "L", "least_direct_gap_eV": 2.27, "least_direct_gap_at": "L", "band_gap_with_spin_orbit_eV": 1.89, "least_direct_gap_with_spin_orbit_eV": 2.29}, "structure": {"origin_choice": 2, "cell": {"a": 9.995}, "sites": [["Pt", "16c", 0, 0, 0], ["As", "16d", 0.5, 0.5, 0.5], ["O", "8b", 0.375, 0.375, 0.375], ["O", "48f", 0.3411, 0.125, 0.125]], "relaxed_in": "r²SCAN", "starting_structure": "a guess, made by putting other elements into another crystal's structure, and relaxing or resizing it with learned potentials"}, "ground_state": {"method": "r²SCAN", "program": "dft", "energy_above_hull_meV_per_atom": 286, "band_gap_eV": 1.17, "band_gap_with_spin_orbit_eV": 0.97, "magnetic_order": "none"}, "run_times": {"this_property": ["HSE06 single point (22 atoms, 4×4×4 k-mesh): 20 s on 16 vCPUs (AMD EPYC).", "HSE06 single point with band energies (22 atoms, 16 k-points, bands at 1 k-point): 11 s on 16 vCPUs (AMD EPYC).", "HSE06+SOC single point with band energies (22 atoms, 16 k-points, bands at 1 k-point): 35 s on 32 vCPUs (AMD EPYC).", "Together these used 27 vCPU-minutes."]}}